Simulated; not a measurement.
{"formula": "BaRuRhAs2", "space_group": "I-4m2", "property": "relaxed structure and formation energy", "method": {"name": "r²SCAN", "program": "dft", "known_error": "On compounds other than oxides and halides in our tests, it missed measured formation enthalpies by 0.06 eV per atom and volumes by 1.6% on average. Its competing phases and elements may have used one too. Put on one zero, their energies agreed within 0.13 meV per atom in nine of ten, but about one magnetic run in fifty ended in another state."}, "notes": ["A learned potential took the relaxation's first steps, and DFT finished it. No distortion of lower symmetry was looked for, except any that an order of spins or orbitals brings, so the crystal may be unstable against one.", "The hull is built from a list of measured and predicted phases of these elements, in the same method. Most of those were relaxed by a learned potential and then loosely by DFT, which in a few left the potential's cell as it was.", "In our tests the cohesive energies of 22 transition metals missed by 0.4 eV per atom on average, and a compound carries its elements' errors in proportion.", "The states at the Fermi level are averaged over about 0.1 eV.", "Our list of phases has no other structure of this formula, so none was compared."], "structure": {"cell": {"a": 4.1, "c": 12.796}, "sites": [["Ba", "2a", 0, 0, 0], ["Ru", "2c", 0, 0.5, 0.25], ["Rh", "2d", 0, 0.5, 0.75], ["As", "4e", 0, 0, 0.3516]], "relaxed_in": "r²SCAN", "before_relaxation": {"source": "a calculated one from the Open Quantum Materials Database", "space_group": "I-4m2", "cell": {"a": 4.138, "c": 12.694}, "sites": [["Ba", "2a", 0, 0, 0], ["Ru", "2c", 0, 0.5, 0.25], ["Rh", "2d", 0, 0.5, 0.75], ["As", "4e", 0, 0, 0.3538]]}}, "values": {"formation_energy_eV_per_atom": -0.909, "energy_above_hull_meV_per_atom": 0, "cohesive_energy_eV_per_atom": 4.81, "band_gap_eV": 0.0, "states_at_fermi_level_per_eV_per_atom": 0.41, "unenhanced_sommerfeld_coefficient_mJ_per_K2_per_mol_of_atoms": 0.97, "density_g_per_cm3": 7.58, "volume_Å3_per_atom": 21.51, "magnetic_order": "none", "dimensions_of_bonding": 3, "is_polar": false, "nearest_neighbours_Å": {"Rh–As": 2.43, "Ru–As": 2.43, "Ba–As": 3.47}, "neighbours": {"Ba": "8 As at 3.47 Å [BaAs₈ cube]", "Ru": "4 As at 2.43 Å and 4 Rh at 2.90 Å [RuAs₄ tetrahedron, angles 107 to 115°]", "Rh": "4 As at 2.43 Å and 4 Ru at 2.90 Å [RhAs₄ tetrahedron, angles 107 to 115°]", "As": "2 Ru at 2.43 Å, 2 Rh at 2.43 Å and 4 Ba at 3.47 Å"}, "shortest_distances_of_other_pairs_Å": {"Ba–Ru": 3.8, "Ba–Rh": 3.8}, "lowest_mixture_of_other_formulas": [{"formula": "BaRh2As2", "space_group": "I4/mmm", "share_of_atoms": 0.5, "formation_energy_eV_per_atom": -0.937, "structure_is_from": "the Materials Project"}, {"formula": "BaRu2As2", "space_group": "I4/mmm", "share_of_atoms": 0.5, "formation_energy_eV_per_atom": -0.813, "structure_is_from": "the Materials Project"}], "energy_above_that_mixture_meV_per_atom": -34}, "notes_on_the_results": {"notes": ["Through its 8 As, Ba shares faces with 4 Ba, edges with 4 Ba, 4 Ru and 4 Rh, and corners with 8 Ru and 8 Rh. Through its 4 As, Ru shares edges with 4 Ba and 4 Rh, and corners with 8 Ba and 4 Ru (Ru–As–Ru 115°). Through its 4 As, Rh shares edges with 4 Ba and 4 Ru, and corners with 8 Ba and 4 Rh (Rh–As–Rh 115°).", "The formation energy is relative to bcc Ba, hcp Ru, fcc Rh and black As (not its usual form).", "The relaxed crystal is itself among the listed phases, one from OQMD.", "No lower state came from starting with parallel or opposed spins."]}, "run_times": {"relaxation_and_ground_state": ["The learned potential PET-MAD, first guess at the structure, which DFT may not use (5 atoms): 14 s on 4 vCPUs (AMD EPYC).", "r²SCAN single point, 8 runs: from 9 s (5 atoms, 288 k-points, light settings) to 38 s (10 atoms, 144 k-points, spin-polarised, light settings) on 4 vCPUs (AMD EPYC), summing to 2.3 min.", "r²SCAN single point (10 atoms, 144 k-points, spin-polarised, light settings): 14 s on 16 vCPUs (AMD EPYC).", "r²SCAN relaxation (5 atoms, 400 k-points, 6 steps): 22 s on 4 vCPUs (AMD EPYC).", "r²SCAN single point with band energies (5 atoms, 400 k-points, bands at 184 k-points): 28 s on 4 vCPUs (AMD EPYC).", "Together these used 17 vCPU-minutes."]}}